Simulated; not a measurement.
{"formula": "IrZn4", "space_group": "Im-3m", "property": "Mössbauer parameters", "of": {"nucleus": "193Ir"}, "method": {"name": "r²SCAN", "program": "dft", "known_error": "In our tests its isomer shifts missed 7 measured ones by 0.12 mm/s on average, of a range of 2.5, but none was in an alloy."}, "notes": ["The parameters are for atoms at rest. They are calculated with harder PAW data than usual. Velocities are for the γ ray of 73 keV.", "The isomer shift is against Ir metal, from the density at the nucleus by a straight line that is fitted to the measured shifts of 7 sites. So few sites make the known error itself unsure, and five of them are complex ions, which we calculated in salts of our own choice.", "The values leave out spin–orbit coupling."], "caution": "The crystal's structure or ground state is in some doubt; see the notes after the results.", "structure": {"cell": {"a": 5.709}, "sites": [["Ir", "2a", 0, 0, 0], ["Zn", "8c", 0.25, 0.25, 0.25]], "relaxed_in": "r²SCAN", "starting_structure": "a calculated one from the Alexandria database"}, "values": {"sites": {"Ir": {"isomer_shift_mm_per_s": 0.46, "quadrupole_splitting_mm_per_s": 0}}}, "ground_state": {"method": "r²SCAN", "program": "dft", "energy_above_hull_meV_per_atom": 102, "magnetic_order": "none"}, "notes_on_the_results": {"notes": ["By Löwdin's projections, Ir's d orbitals hold 8.75 electrons. These counts move charge from anions to cations, so they compare only between sites with like neighbours, and to about 0.03 electron.", "The remaining notes are on the crystal's structure and ground state.", "The crystal lies 102 meV per atom above another structure of this formula, one built by analogy with a form of LiZn₄, in space group C2/c."]}, "run_times": {"this_property": ["r²SCAN single point with electric field gradients, 2 runs (5 atoms, 800 eV cutoff): 15 s (13×13×13 k-mesh) and 26 s (17×17×17 k-mesh) on 4 vCPUs (Intel Xeon).", "r²SCAN single point (5 atoms, 10×10×10 k-mesh): 8 s on 4 vCPUs (Intel Xeon).", "Together these used 3.3 vCPU-minutes."]}}